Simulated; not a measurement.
{"film": "amorphous InGaZnO₄", "defect": "an oxygen vacancy", "method": "Plane-wave PAW DFT in VASP 6.6.1, with the potentials In_d, Ga_d_GW, Zn, O and H, at 450 eV, in a periodic amorphous cell of about 72 metal atoms, made self-consistent at the one k-point (¼, ¼, ¼). Each run begins with a rough one in PBEsol, which in a charged cell gives a BRMIX warning, as it starts from neutral atoms. Every run is a single point at a structure that r²SCAN relaxed in our DFT code, in a cell that a learned potential had quenched. A defect's structure is a minimum from a search about one site. It needn't be the lowest there, nor its charge the stable one. The cell has one defect for about 100 O, and a uniform background cancels any charge. Its O are matched to the perfect film's by the least movement, which also names any vacant site, and a distance from the defect is from the nearest of that site and its H. r²SCAN and LAK are meta-GGAs, and HSE06 is a screened hybrid. A shift is a core electron's binding energy, as XPS sees it, less its element's mean in the perfect cell. An initial-state shift has no hole, and is that of the depth of r²SCAN's 1s level, for the metals too. A shift with the hole comes from the cost in total energy of taking an electron from one atom's O 1s, In 3d, Ga 2p or Zn 2p shell and out of the cell, while the valence electrons relax, without spin, and the atoms and the other core electrons are held. That cost less the 1s level's depth is set against its mean over eight O, or two atoms of that metal, drawn at random from the perfect cell, and the difference is added to the initial-state shift. A defect's cell is aligned with the perfect one on the levels of the half of the atoms that lie furthest from the defect. The atoms described are any hydroxyl's O, the nearest metal to any H on metal and, where electrons are trapped, the nearby metal or pair of metals whose spheres gain most s electrons in r²SCAN. Beside an H, those must also match the metals that hold the electrons in our DFT code. If that leaves no O or no metal, the most changed one is added, which is that within 4 Å whose 1s level the defect moves most, up or down. In, Ga and Zn count as bonded to O within 2.65, 2.35 and 2.5 Å, and to H within 2.45, 2.2 and 2.25, and H to O within 1.3.", "film's_making": "The film is modelled by 8 cubic, periodic and stoichiometric cells of 168 atoms, with no surface and no hydrogen of their own. A learned potential cooled each from a melt, at 10 K/ps from 1,900 to 700 K, at no pressure. r²SCAN relaxed the cells to zero pressure, though a cube keeps a shear stress of about 1 GPa, and aged them: it put a vacancy (neutral, and +2) or a proton at each O, or a hydride beside each metal atom, relaxed, undid that and relaxed again, and kept any form that was over 0.04 eV lower with no O–O or metal–metal bond. A wider search can still find lower ones. A sputtered or ALD film isn't made so, and its structure may differ.", "known_errors": "An initial-state shift can have the wrong sign beside a defect: in our first 450 or so defects, r²SCAN's hole added 0.4 to 1.0 eV at a hydroxyl, and took 0.3 to 1.0 eV from a metal with trapped electrons, 0.2 ± 0.1 from a hydride's metal and 0.1 ± 0.2 from an O beside a vacancy. Beside a charged defect that was alone, with no free carriers, the shifts would be roughly 0.2 eV higher for each positive charge and lower for each negative one, which can be 100% of them, and that isn't added. The few drawn atoms leave the zero of the shifts with a hole unsure by about 0.04 eV, or 8% of a shift of 0.5 eV. In five defects' cells, a cutoff of 600 eV or four k-points moved r²SCAN's shifts by at most 0.01 eV, or 2% of their mean size. Between gases, such shifts were within about 5% of those of PySCF with all electrons, though each metal had only two or three gases. No larger cell was tried, and no second code has repeated a film.", "lab_check": "Against hydroxyls' measured O 1s shifts in eight crystalline hydroxides and oxyhydroxides, r²SCAN's were 14% (0.16 eV) off on average, mostly too small, which passes our bar of 25%. LAK's and HSE06's were 12% off. In amorphous InGaZnO₄, ZnGa₂O₄ and ZnAl₂O₄, seven separations of O 1s from a metal's line, less the same in that metal's own oxide, were 92% (0.23 eV) off in r²SCAN, which misses that bar, though the sources themselves scatter by 0.1 to 0.3 eV. The shifts of metal–metal bonds in GaSe and InSe had the right sign and were 33% too small, but are too few for a test. No shift at a vacancy or a hydride was checked.", "series": "XPS shifts: oxygen vacancies in amorphous InGaZnO₄", "cell": {"name": "cell 7, site 105", "atoms_with_no_defect": "In24 Ga24 Zn24 O96", "side_Å": 12.85, "film's_density_g/cm³": 5.84}, "charge": "0", "metals_about_the_vacant_site_in_the_perfect_film": "In2GaZn", "atoms_within_4_Å_of_the_defect_or_described_below,_by_their_numbers_in_this_cell,_xyz_in_Å": "the vacant site: 0.00 0.00 0.00; In 20: -1.41 -0.60 1.33; In 5: 0.37 1.62 1.26; O 149: -2.23 0.01 -0.64; O 101: 0.58 -1.09 -1.97; Ga 28: -1.09 -0.29 -2.07; Zn 52: 2.15 -0.63 -0.92; O 162: 1.12 2.09 -0.74; O 119: 0.02 -2.13 1.99; O 73: 3.07 0.60 0.29; O 98: 2.11 -2.34 0.07; In 21: 0.30 -3.04 -0.87; O 163: 1.50 0.42 2.81; Zn 48: -2.45 2.08 -0.37; O 84: -0.83 1.42 -2.81; O 120: -1.38 3.10 0.98; O 85: -1.70 -2.99 -1.22; Ga 29: 0.70 2.73 -2.45; Zn 53: 0.79 -1.20 3.59; O 129: -2.48 -2.56 1.59; Ga 25: 3.01 2.37 -0.77; In 18: 3.35 -0.44 2.10", "about_this_form": ["In r²SCAN this form's highest filled level lies 0.3 to 0.7 eV under the conduction edge. ", "The perfect film here is a lower form of the cell, to which the search for this defect led, though the drawn atoms are the first form's."], "atoms": [{"line": "O 1s of atom 149", "is": "the most changed O within 4 Å", "neighbours_(and_how_many_O_each_metal_has)": "Ga at 1.85 Å (4 O), Zn at 2.10 Å (4 O), Zn at 2.14 Å (5 O), In at 2.22 Å (4 O)", "from_the_defect_Å": 2.32, "in_the_perfect_film": "Ga at 1.92 Å (5 O), Zn at 1.98 Å (5 O), Zn at 2.02 Å (4 O), In at 2.24 Å (6 O)", "moved_from_there_Å": 0.26, "initial-state_shift_in_r²SCAN_eV": 0.4, "of_which_the_change_from_the_perfect_film_eV": 0.58, "shift_with_the_hole_eV": {"r²SCAN": 0.04, "LAK": 0.02, "HSE06": 0.01}}, {"line": "In 3d of atom 5", "is": "a metal with a share of the trapped electrons", "neighbours": "O at 2.12, 2.18, 2.26 and 2.31 Å; nearest metal In at 2.84 Å", "from_the_defect_Å": 2.08, "in_the_perfect_film": "O at 2.09, 2.11, 2.11, 2.16 and 2.22 Å; nearest metal Zn at 3.21 Å", "moved_from_there_Å": 0.25, "s_electrons_gained_in_r²SCAN": 0.13, "initial-state_shift_in_r²SCAN_eV": 0.18, "of_which_the_change_from_the_perfect_film_eV": 0.31, "shift_with_the_hole_eV": {"r²SCAN": -0.4, "LAK": -0.41, "HSE06": -0.49}}, {"line": "In 3d of atom 20", "is": "a metal with a share of the trapped electrons", "neighbours": "O at 2.17, 2.20, 2.22 and 2.25 Å; nearest metal In at 2.84 Å", "from_the_defect_Å": 2.03, "in_the_perfect_film": "O at 2.13, 2.19, 2.20, 2.22, 2.24 and 2.24 Å; nearest metal Ga at 2.98 Å", "moved_from_there_Å": 0.55, "s_electrons_gained_in_r²SCAN": 0.13, "initial-state_shift_in_r²SCAN_eV": 0.31, "of_which_the_change_from_the_perfect_film_eV": 0.47, "shift_with_the_hole_eV": {"r²SCAN": -0.28, "LAK": -0.28, "HSE06": -0.36}}], "other_atoms_within_4_Å": {"columns": "the atom (and its neighbours), its distance from the defect in Å, its initial-state shift in r²SCAN, and the change in that from the perfect film, in eV", "rows": ["O 101 (In2GaZn) 2.33 0.48 0.47", "Ga 28 (4 O, was 5 O) 2.36 0.30 0.24", "Zn 52 (4 O, was 5 O) 2.42 0.34 0.14", "O 162 (InGa2, was InGa2Zn) 2.49 0.14 0.00", "O 119 (InGaZn2) 2.91 -0.20 0.12", "O 73 (In2GaZn) 3.14 -0.10 -0.13", "O 98 (InGaZn2, was In2GaZn2) 3.16 -0.46 -0.20", "In 21 (5 O) 3.17 -0.25 0.03", "O 163 (In3Zn) 3.21 -0.34 -0.29", "Zn 48 (4 O) 3.24 -0.08 0.27", "O 84 (Ga3Zn) 3.26 0.34 0.10", "O 120 (In2Zn2) 3.53 0.44 -0.16", "O 85 (InGaZn, was In2Zn) 3.65 -0.69 -0.14", "Ga 29 (5 O) 3.74 0.30 -0.05", "Zn 53 (5 O) 3.87 -0.47 0.07", "O 129 (InGaZn2) 3.90 0.12 0.17", "Ga 25 (5 O) 3.91 -0.16 -0.11", "In 18 (6 O) 3.98 0.09 0.02"]}, "initial-state_shifts_in_r²SCAN_of_the_cell's_95_O": {"mean_change_from_the_perfect_film_of_the_11_within_4_Å_eV": 0.05, "greatest_eV": {"here": 0.99, "at_the_same_sites_in_the_perfect_film": 1.01}, "number_over_+0.8_eV": {"here": 2, "at_the_same_sites_in_the_perfect_film": 3}}, "mean_seconds_for_one_hole_on_16_vCPUs,_with_the_last_two_starting_from_r²SCAN's_orbitals": {"the start in PBEsol": 232, "r²SCAN": 428, "LAK": 470, "HSE06": 2372}, "run_times": ["r²SCAN ground state, with core levels and field gradients, in VASP, 2 runs (167 to 168 atoms): 837 to 941 s each on 16 vCPUs (Intel Xeon).", "single points with a core hole in r²SCAN, then LAK, then HSE06, in VASP, 3 runs (167 atoms): 3,051 to 4,013 s each on 16 vCPUs (Intel Xeon).", "LAK ground state, with core levels and field gradients, in VASP (167 atoms): 750 s on 16 vCPUs (AMD EPYC).", "HSE06 ground state, with core levels and field gradients, in VASP (167 atoms): 2,837 s on 16 vCPUs (Intel Xeon)."]}